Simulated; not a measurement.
{"formula": "Fe4Rh3", "space_group": "I4/mmm", "property": "Bader charges", "method": {"name": "r²SCAN, with Bader's analysis of the density", "program": "our DFT code", "known_error": "In our tests on over 100 crystals, our DFT code's and VASP's mean charges of an element differed by 0.01 e in the median, and by about 0.3 e at most, in perchlorates, where our DFT code's match a calculation with all the electrons."}, "notes": ["Sites are numbered by element in the order of the structure's list, and are given only where an element's atoms differ by 0.05 e or more.", "A Bader charge is not an oxidation state: in a salt it's usually smaller, and in an alloy it also counts how the atoms share the space.", "Our own script averages the atoms' charges, and gives any maximum of the density on a bond between two like atoms of a non-metal or metalloid to those atoms.", "Electrons between the atoms, as in an electride, count as an atom's unless the density has a maximum there.", "The remaining notes are on the crystal's structure and ground state.", "r²SCAN puts the magnetic metals Cr, Fe and Co too low in energy beside many of their compounds, so one that has been made can seem unstable, most of all where that element is among its competing phases.", "r²SCAN can give a metal moments that are too large, or that the real one lacks, and can choose the wrong order."], "caution": "The crystal's structure or ground state is in some doubt; see the notes after the results.", "structure": {"cell": {"a": 2.913, "c": 21.582}, "sites": [["Fe", "4e", 0, 0, 0.1391], ["Fe", "4e", 0, 0, 0.4286], ["Rh", "2a", 0, 0, 0], ["Rh", "4e", 0, 0, 0.2928]], "relaxed_in": "r²SCAN", "starting_structure": "a calculated one from the Alexandria database"}, "values": {"mean_charges_e": {"Fe": 0.37, "Rh": -0.49}, "charges_of_unlike_sites_e": {"Rh1": -0.69, "Rh2": -0.4}, "mean_basin_volumes_Å3": {"Fe": 11.0, "Rh": 15.9}}, "ground_state": {"method": "r²SCAN", "program": "our DFT code", "energy_above_hull_meV_per_atom": 82, "magnetic_order": "ferromagnetic"}, "notes_on_the_results": {"notes": ["The remaining notes are on the crystal's structure and ground state.", "The ground state leaves out spin–orbit coupling, which is strong on Rh, and can change or remove the moments, and with them the order and any gap."]}, "run_times": {"this_property": ["Our DFT code, r²SCAN single point with Bader charges (7 atoms, 1,152 k-points, spin-polarised): 74 s on 4 vCPUs (AMD EPYC)."]}}